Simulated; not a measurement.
{"formula": "Y3AlO6", "space_group": "Cmc2_1", "property": "point defect", "of": {"defect": "F on O's site", "site": ["O", "8b", 0.1605, 0.0157, 0.2738]}, "method": {"name": "r²SCAN supercell at one k-point, searched from several starting structures in PBEsol, relaxed in VASP, given its energies by single points in our DFT code, corrected for its size, and set against HSE06's band edges", "program": "VASP 6.6.1 for the supercells' structures, with our DFT code for their energies, our DFT code for the band edges and the permittivity, and pydefect 0.10.1 for the correction", "known_error": "Twenty donors' levels were 0.15 eV from measured ones on average, but the seven deeper than 0.1 eV were 0.4 off and the worst 1.4; formation energies were 0.5 eV off for Schottky and Frenkel pairs, nearly all in halides, and a like calculation of neutral oxygen vacancies was 0.8 eV off. All those tests but the oxygen vacancies' had VASP's energies for the supercells, and not our DFT code's. The cells weren't relaxed again in our DFT code, which would usually change the energies only slightly. A capture's relaxation and emission peak are more sensitive to that."}, "notes": ["Each charge's spin was chosen at a k-point that splits degenerate levels, and in PBEsol unless another came close there, so a higher one may be the true one. Only the nearest neighbours are listed, so longer bonds may be left out. HSE06 often makes so wide a gap too narrow, by a few tenths of an eV or, in the widest, by over 2 eV, so levels may lie further from one edge or both than is given, and one just inside the true gap may be missed. The edges' error also passes into the formation energies of charged states, and of those with a shallow or localised carrier.", "The remaining notes are on the crystal's structure and ground state.", "The gap in r²SCAN is typically 20 to 30% too narrow, by our tests."], "caution": "Some of these results are doubtful; see the notes after them.", "values": {"host_band_gap_eV": 6.08, "stable_charges": [1, 0], "further_charges_may_be_stable": true, "transition_levels": [{"charges": "+1/0", "above_valence_band_eV": 5.02, "below_conduction_band_eV": 1.06, "kind": "electron localised at the defect"}], "formation_energy_with_fermi_level_at_valence_band_top_eV": {"+1": -3.77, "0": 1.25}, "formation_energy_with_fermi_level_in_mid_gap_eV": -0.73, "growth_for_these_energies": {"favours_the_defect": "most", "chemical_potentials_from_elements_at_0_K_eV": {"F": -5.72, "O": -5.55}, "in_equilibrium_with": ["the phases into which the crystal would decompose, in its place", "solid Y₂O₃ from the Materials Project", "solid YAlO₃ from the Materials Project", "solid YAl₂ from the Materials Project", "solid YOF from the Materials Project"]}, "unpaired_electrons": {"+1": 0, "0": 1}, "capture_of_a_carrier": {"charge_before": 0, "captures": "hole", "zero_phonon_line_eV": 5.02, "relaxation_energy_eV": 1.34, "mean_phonon_energy_meV": 60, "huang_rhys_factor": 22.3, "classical_barrier_to_nonradiative_capture_eV": 2.52, "emission_peak_if_radiative_eV": 3.68, "emission_width_at_300_K_eV": 0.74}}, "structure": {"cell": {"a": 8.818, "b": 11.051, "c": 5.355}, "sites": [["Y", "4a", 0, 0.1032, 0], ["Y", "8b", 0.1927, 0.3941, 0.0447], ["Al", "4a", 0, 0.3056, 0.5813], ["O", "4a", 0, 0.2864, 0.2539], ["O", "4a", 0, 0.4548, 0.7065], ["O", "8b", 0.153, 0.238, 0.7453], ["O", "8b", 0.1605, 0.0157, 0.2738]], "relaxed_in": "r²SCAN", "starting_structure": "a calculated one from the Materials Project"}, "ground_state": {"method": "r²SCAN", "program": "our DFT code", "energy_above_hull_meV_per_atom": 15, "magnetic_order": "none"}, "notes_on_the_results": {"notes": ["Charges from +1 to −1 were calculated, in a supercell of 80 atoms whose images lie 10.3 Å apart. There, at one mean-value k-point, away from Γ, VASP relaxed 15 defect structures with PBEsol, and then, with r²SCAN, the best at each charge that the defect held. A relaxation stops, often at its first step in the second functional, once it is predicted to gain under 4 meV more in the first or 8 meV in the second, and that gain is counted. One that runs out of steps may have up to 50 meV left. The size correction (after Kumagai and Oba) uses a static permittivity of 12.8 to 13.7 by axis. Of three sites it is on the one that is lowest at a charge of +1, by 0.41 and 0.41 eV in PBEsol. Its other charges were started only there, and on another site its levels may differ. Of the four sites that O has, only three were calculated.", "Aligned by the mean electrostatic potential, HSE06's valence-band top lies 0.76 eV below r²SCAN's, and its conduction-band bottom 0.21 eV above r²SCAN's, whose gap is 5.10 eV with the supercell's settings. Unless it is said below, a deep level stays put while those edges move, so its depth changes by that edge's shift.", "The formation energies and levels are from single points in our DFT code with r²SCAN, at the same k-point, on the structures that VASP relaxed: the perfect cell's and the defect's at charges of +1, 0 and −1, and also as the trapped electron distorts it. The elements' energies are our DFT code's too, as the chemical potentials are. The structures, the spins, the orbitals that decide which states count and the relaxation that follows a capture are VASP's. So are r²SCAN's own gap and band edges above, and the energy by which the perfect crystal traps a carrier, which therefore compares only roughly with the energies here.", "At the level (+1/0) the electron is localised on a pair of Y that were 3.54 Å apart. Its energy is taken from the orbital that it fills, in the distorted cell with that orbital empty, since r²SCAN would spread it out, and moves with the conduction-band bottom from r²SCAN to HSE06.", "At a charge of +1, it has 4 Y at 2.27 to 2.44 Å and 2 O at 2.64 Å, where O had 4 Y at 2.18 to 2.28 Å and 2 O at 2.70 Å. At a charge of −1, with two unpaired electrons and 52% of the atoms' spin on two Y, it has 4 Y at 2.26 to 2.42 Å and 3 O at 2.63 to 2.70 Å, where O had 4 Y at 2.18 to 2.28 Å and 3 O at 2.70 to 2.83 Å. At a charge of 0 the defect has the localised electron. It is shared by two Y, which close from 3.54 to 3.34 Å and hold 41% and 21% of its orbital.", "These energies put the crystal 15 meV per atom above its competing phases of other formulas, which is within the functional's error, so it is taken as level with them, which narrows the chemical potentials' range or fixes them.", "At a charge of 0 the defect can capture a hole from the valence-band top, which frees 5.02 eV. The atoms then move, by 2.6 amu^½ Å in mass-weighted distance, and give 1.34 eV to phonons, so the emission peaks at 3.68 eV. Of that relaxation, 0.36 eV is the correction for the cell's size, mostly for the ions' polarisation beyond it. The motion and its forces are only those within the cell. By the forces that set off that motion, the phonons' mean energy is 60 meV, and so the Huang–Rhys factor is 22. That makes the band 0.67 eV wide at half its height in the cold, and 0.74 eV at 300 K. The two states' parabolas cross 2.5 eV up, which is the classical barrier to capture without light. Any error in HSE06's gap passes into these energies. Stiff modes rule the phonons' mean energy, so the Huang–Rhys factor is a lower bound. The hole is taken from its band's edge, though by this method it first traps itself in this crystal, by 0.62 eV, which would lower the zero-phonon line by as much. In our tests in GaN, this method's emission peaks were 0.15 to 0.9 eV too low.", "The spin isn't settled, since with no unpaired electrons the charge of −1 lies only about 0.15 eV higher than with two.", "At a charge of −1, but for the move of the conduction-band bottom to HSE06's, electrons are bound hardly more deeply than in the perfect crystal, if at all, and may lie on the host. So that charge isn't counted. By this method an electron also traps itself in the perfect crystal, by 0.61 eV, so no more than the rest of its depth binds it to the defect. Whether a charge more negative than 0 is stable isn't known, since that turns on an energy that this method can't give.", "These numbers aren't settled, and are only for information. With the Fermi level at the valence-band top, the formation energy came out at 7.20 eV at a charge of −1. Counted from the valence-band top, the runs put the level (0/−1) at 5.95 eV.", "F₂ and O₂ are taken as no richer than at 1000 K and 1 bar, and all else is at 0 K. With the Fermi level less than 3.77 eV above the valence-band top its energy is below zero, so it would form until it had pushed the Fermi level back.", "The remaining notes are on the crystal's structure and ground state.", "Learned potentials relaxed some other structures of this formula and put them higher, and DFT didn't calculate them, so one may still be lower."]}, "run_times": {"this_property": ["Our DFT code, r²SCAN single point, 6 runs: from 19 s (20 atoms, 48 k-points) to 54 s (80 atoms, 1 k-point, spin-polarised, charged cell) on 4 vCPUs (Intel Xeon), summing to 3.6 min.", "Our DFT code, HSE06 single point with band energies (20 atoms, 36 k-points, bands at 5 k-points): 1.9 min on 16 vCPUs (AMD EPYC).", "Our DFT code, r²SCAN single point with band energies, 2 runs (20 atoms, 90 k-points): 14 s (bands at 4 k-points) and 31 s (bands at 14 k-points) on 4 vCPUs.", "Our DFT code, r²SCAN DFPT Γ-point phonons, permittivity and Born charges with their ground state (20 atoms, 48 k-points, further k-points of its own for the field's response): 39 s on 16 vCPUs (AMD EPYC).", "pydefect, finite-size charge corrections, 23 runs: 2 to 4 s each on 4 vCPUs, summing to 51 s.", "Its runs, timed or not, include those on the perfect crystal, and any on an element, but not those behind its hull of competing phases."]}}